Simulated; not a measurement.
{"formula": "CaCu3Fe2Sb2O12", "space_group": "Pn-3", "property": "electric field gradients and quadrupole couplings", "method": {"name": "r²SCAN+U (U = 3 eV on Cu and 2.5 eV on Fe)", "program": "dft", "known_error": "In our tests on 74 crystals, none a known magnet or with a U, 83 quadrupole couplings lay typically 10% from the measured ones, but small ones can be far off, and in four salts with nearly degenerate d orbitals Fe's Mössbauer splittings were mostly 1.6 to 3 times too large."}, "notes": ["The gradients are for atoms at rest. Vzz is the tensor's principal value of largest size. A coupling is the size of eQVzz/h, for the isotope's tabulated quadrupole moment Q (Stone, IAEA, INDC(NDS)-0833, 2021).", "Spin–orbit coupling is left out, which can move the gradients at and beside Sb. In our tests it moved some heavy elements' by next to nothing, and Bi's in Bi₂Se₃ by over half.", "The gradients are those of the magnetic state, whose order, uneven filling of the orbitals or slight distortion can give a site a gradient or an asymmetry that the structure's symmetry forbids. Where it makes a site's atoms differ, the largest is given. An NQR line leaves out the hyperfine field of that order, which would split it.", "The remaining notes are on the crystal's structure and ground state.", "In our tests on ten oxides and oxychlorides of divalent Cu, the gap in r²SCAN with a U missed measured ones by 0.4 eV on average, and was from 1.0 too narrow to 0.4 too wide.", "r²SCAN+U can choose the wrong magnetic order, or give one to a crystal that really has none.", "Where Cu is beyond divalent, the gap and the moments can be false: r²SCAN with a U gave both to LaCuO₃, whose films are paramagnetic metals (Wang et al., arXiv:2504.07369, 2025)."], "caution": "Some of these results are doubtful; see the notes after them.", "values": {"sites": {"Ca": {"Vzz_1e21_V_per_m2": 0.0}, "Cu": {"Vzz_1e21_V_per_m2": -9.75, "asymmetry": 0.22, "Vzz_axis": "along ⟨100⟩", "isotope": "63Cu", "quadrupole_coupling_size_MHz": 51.9, "highest_NQR_line_MHz": 26.1}, "Fe": {"Vzz_1e21_V_per_m2": -0.66, "asymmetry": 0.0}, "Sb": {"Vzz_1e21_V_per_m2": -1.27, "asymmetry": 0.0, "isotope": "121Sb", "quadrupole_coupling_size_MHz": 16.7, "highest_NQR_line_MHz": 5.02}, "O": {"Vzz_1e21_V_per_m2": -8.0, "asymmetry": 0.86, "isotope": "17O", "quadrupole_coupling_size_MHz": 4.95, "highest_NQR_line_MHz": 1.34}}}, "structure": {"origin_choice": 2, "cell": {"a": 7.509}, "sites": [["Ca", "2a", 0.25, 0.25, 0.25], ["Cu", "6d", 0.25, 0.75, 0.75], ["Fe", "4b", 0, 0, 0], ["Sb", "4c", 0.5, 0.5, 0.5], ["O", "24h", 0.0551, 0.5745, 0.7524]], "relaxed_in": "r²SCAN+U (U = 3 eV on Cu and 2.5 eV on Fe)", "starting_structure": "a calculated one from the Materials Project"}, "ground_state": {"method": "r²SCAN+U", "program": "dft", "energy_above_hull_meV_per_atom": 9, "magnetic_order": "ferrimagnetic"}, "notes_on_the_results": {"notes": ["By Löwdin's projections, Cu's d orbitals hold 9.29 electrons, and dxy + dx²−y² − (dxz + dyz)/2 − dz² is −0.63, with z along the axis of Vzz. These counts move charge from anions to cations, so they compare only between sites with like neighbours, and to about 0.03 electron. A positive imbalance makes Vzz more positive, but uneven p orbitals, which aren't counted, often outweigh it.", "Where the asymmetry is near 1, Vzz's sign and axis say little.", "The remaining notes are on the crystal's structure and ground state.", "The electrons with a U may settle in several states, and this is the lowest that a search found in this cell."]}, "run_times": {"this_property": ["r²SCAN+U single point with electric field gradients (40 atoms, 5×5×5 k-mesh, spin-polarised): 31 s on 16 vCPUs (AMD EPYC).", "r²SCAN+U single point (40 atoms, 5×5×5 k-mesh, spin-polarised): 63 s on 16 vCPUs (AMD EPYC).", "Together these used 25 vCPU-minutes."]}}